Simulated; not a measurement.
{"formula": "RuSbAs", "space_group": "P2_1/c", "property": "Mössbauer parameters", "of": {"nucleus": "121Sb"}, "method": {"name": "r²SCAN", "program": "dft", "known_error": "In our tests its isomer shifts missed 16 measured ones by 0.5 mm/s on average, and its quadrupole couplings missed 83 measured ones of various elements, three of them Sb's, by 10% in the median."}, "notes": ["The parameters are for atoms at rest. Velocities are for the γ ray of 37.13 keV. The coupling is eQVzz, for the ground level's tabulated quadrupole moment Q of −543 mb (Stone, IAEA, INDC(NDS)-0833, 2021).", "The isomer shift is against InSb, from the density at the nucleus by a straight line that is fitted to the measured shifts of 16 sites. In our tests that line put InSb itself at +0.47 mm/s, and not at zero. How well it ranks similar crystals hasn't been tested.", "Spin–orbit coupling is left out, which can move the gradients at and beside Sb. In our tests it moved some heavy elements' by next to nothing, and Bi's in Bi₂Se₃ by over half."], "caution": "The crystal's structure or ground state is in some doubt; see the notes after the results.", "values": {"sites": {"Sb": {"isomer_shift_mm_per_s": -0.22, "quadrupole_coupling_mm_per_s": 12.33, "Vzz_1e21_V_per_m2": -28.1, "asymmetry": 0.64, "Vzz_axis": "at 17° to its shortest bond (to Ru)"}}}, "structure": {"cell": {"a": 6.205, "b": 6.464, "c": 6.505, "beta": 118.49}, "sites": [["Ru", "4e", 0.2368, 0.0066, 0.4916], ["Sb", "4e", 0.335, 0.6342, 0.6668], ["As", "4e", 0.1575, 0.1402, 0.8128]], "relaxed_in": "r²SCAN", "starting_structure": "a calculated one from the Alexandria database"}, "ground_state": {"method": "r²SCAN", "program": "dft", "energy_above_hull_meV_per_atom": 20, "magnetic_order": "none"}, "notes_on_the_results": {"notes": ["By Löwdin's projections, Sb's valence shell holds 1.62 s and 3.10 p electrons, of which the p orbital along the axis of Vzz holds 1.20 electrons, and the two across it 0.95 each on average. These counts move charge from anions to cations, so they compare only between sites with like neighbours, and to about 0.03 electron. In our tests such counts followed large changes of a gradient, but not always those of about 10%. In a few test crystals an s electron was worth about −19 mm/s of shift, and a p electron +1.", "The remaining notes are on the crystal's structure and ground state.", "In r²SCAN, a gap as narrow as this crystal's is often half the real one, or less."]}, "run_times": {"this_property": ["r²SCAN single point with electric field gradients (12 atoms, 180 k-points): 25 s on 4 vCPUs (AMD EPYC).", "r²SCAN single point (12 atoms, 180 k-points): 41 s on 4 vCPUs (AMD EPYC).", "Together these used 4.4 vCPU-minutes."]}}